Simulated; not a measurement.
{"series": "dissociative adsorption, as the crystal changes (reaction: NH₃(g) → NH₂* + H*; face: (10-10); cover of the other sites: none; site: two top atoms that face each other across a trough)", "what_changes": "the crystal", "about": "These values are gathered from the members' own records, and the series may have further members that aren't given here. A pair of members is compared in the methods that have both. The methods disagree on it if two put it in opposite orders, each by more than any stated margin, and it's otherwise too close to tell if one is within that margin. Signs are counted likewise. A percentage is null where the mean size is within the margin. Agreement between methods doesn't show that they're right.", "quantities": [{"quantity": "the barrier from the lowest earlier minimum on the surface to the saddle, in eV", "methods_and_checks": ["Plane-wave PAW DFT on slabs in the DFT code, with no zero-point terms. A learned potential proposed the structures, r²SCAN+rVV10 converged them, and any other method is a single point on those. This sort of step missed our check against measurements. Against 3 measured activation energies of hydrides' and HCl's sticking on Si(001) and Ge(001), with zero-point terms added and the lowest of our mechanisms for each, r²SCAN+rVV10 was off by 0.33 eV on average (98% of their mean size), and too low in each. On the same structures the error was 0.26 eV (77%) in HSE06-D3(BJ), 0.21 eV (62%) in rev-vdW-DF2, 0.19 eV (57%) in RPBE. An apparent activation energy of sticking is only a rough measure of the saddle's energy from the gas. RPBE has no dispersion term, so can put a state that dispersion binds, as it does a large adsorbed molecule, far too high. The methods' agreement is therefore also counted without it."], "members": [{"member": "AlN, at two top atoms that face each other across a trough (bare Al and bare N)", "r²SCAN+rVV10": 0.14, "HSE06-D3(BJ)": 0.16, "rev-vdW-DF2": 0.14, "RPBE": 0.16, "ωB97M-V": 0.24}, {"member": "GaN, at two top atoms that face each other across a trough (bare Ga and bare N)", "r²SCAN+rVV10": 0.2, "HSE06-D3(BJ)": 0.21, "rev-vdW-DF2": 0.19, "RPBE": 0.2, "ωB97M-V": 0.29}, {"member": "InN, at two top atoms that face each other across a trough (bare In and bare N)", "r²SCAN+rVV10": 0.13, "HSE06-D3(BJ)": 0.14, "rev-vdW-DF2": 0.13, "RPBE": 0.14}], "agreement": {"margin": 0.03, "all methods but RPBE": {"on_each_member's_sign": {"agree": 3, "disagree": 0}, "on_each_pair's_order": {"agree": 2, "disagree": 0, "too_close_to_tell": 1}}, "all methods": {"on_each_member's_sign": {"agree": 3, "disagree": 0}, "on_each_pair's_order": {"agree": 2, "disagree": 0, "too_close_to_tell": 1}}, "HSE06-D3(BJ) against r²SCAN+rVV10": {"on_each_member's_sign": {"agree": 3, "disagree": 0}, "on_each_pair's_order": {"agree": 2, "disagree": 0, "too_close_to_tell": 1}, "mean_difference": 0.0133, "mean_absolute_difference_as_percent_of_the_mean_size": 8.5, "mean_absolute_difference_in_changes_between_members_as_percent_of_their_mean_size": 14.3}, "rev-vdW-DF2 against r²SCAN+rVV10": {"on_each_member's_sign": {"agree": 3, "disagree": 0}, "on_each_pair's_order": {"agree": 2, "disagree": 0, "too_close_to_tell": 1}, "mean_difference": -0.00333, "mean_absolute_difference_as_percent_of_the_mean_size": 2.1, "mean_absolute_difference_in_changes_between_members_as_percent_of_their_mean_size": 14.3}, "ωB97M-V against r²SCAN+rVV10": {"on_each_member's_sign": {"agree": 2, "disagree": 0}, "on_each_pair's_order": {"agree": 1, "disagree": 0}, "mean_difference": 0.095, "mean_absolute_difference_as_percent_of_the_mean_size": 55.9, "mean_absolute_difference_in_changes_between_members_as_percent_of_their_mean_size": 16.7}, "RPBE against r²SCAN+rVV10": {"on_each_member's_sign": {"agree": 3, "disagree": 0}, "on_each_pair's_order": {"agree": 2, "disagree": 0, "too_close_to_tell": 1}, "mean_difference": 0.01, "mean_absolute_difference_as_percent_of_the_mean_size": 6.4, "mean_absolute_difference_in_changes_between_members_as_percent_of_their_mean_size": 28.6}}}, {"quantity": "the largest rise on the whole way from the reactants to the products, any desorption included, in eV", "methods_and_checks": ["Plane-wave PAW DFT on slabs in the DFT code, with no zero-point terms. A learned potential proposed the structures, r²SCAN+rVV10 converged them, and any other method is a single point on those. This sort of step missed our check against measurements. Against 3 measured activation energies of hydrides' and HCl's sticking on Si(001) and Ge(001), with zero-point terms added and the lowest of our mechanisms for each, r²SCAN+rVV10 was off by 0.33 eV on average (98% of their mean size), and too low in each. On the same structures the error was 0.26 eV (77%) in HSE06-D3(BJ), 0.21 eV (62%) in rev-vdW-DF2, 0.19 eV (57%) in RPBE. An apparent activation energy of sticking is only a rough measure of the saddle's energy from the gas. RPBE has no dispersion term, so can put a state that dispersion binds, as it does a large adsorbed molecule, far too high. The methods' agreement is therefore also counted without it."], "members": [{"member": "AlN, at two top atoms that face each other across a trough (bare Al and bare N)", "r²SCAN+rVV10": 0.14, "HSE06-D3(BJ)": 0.16, "rev-vdW-DF2": 0.14, "RPBE": 0.16, "ωB97M-V": 0.24}, {"member": "GaN, at two top atoms that face each other across a trough (bare Ga and bare N)", "r²SCAN+rVV10": 0.2, "HSE06-D3(BJ)": 0.21, "rev-vdW-DF2": 0.19, "RPBE": 0.2, "ωB97M-V": 0.29}, {"member": "InN, at two top atoms that face each other across a trough (bare In and bare N)", "r²SCAN+rVV10": 0.13, "HSE06-D3(BJ)": 0.14, "rev-vdW-DF2": 0.13, "RPBE": 0.14}], "agreement": {"margin": 0.03, "all methods but RPBE": {"on_each_member's_sign": {"agree": 3, "disagree": 0}, "on_each_pair's_order": {"agree": 2, "disagree": 0, "too_close_to_tell": 1}}, "all methods": {"on_each_member's_sign": {"agree": 3, "disagree": 0}, "on_each_pair's_order": {"agree": 2, "disagree": 0, "too_close_to_tell": 1}}, "HSE06-D3(BJ) against r²SCAN+rVV10": {"on_each_member's_sign": {"agree": 3, "disagree": 0}, "on_each_pair's_order": {"agree": 2, "disagree": 0, "too_close_to_tell": 1}, "mean_difference": 0.0133, "mean_absolute_difference_as_percent_of_the_mean_size": 8.5, "mean_absolute_difference_in_changes_between_members_as_percent_of_their_mean_size": 14.3}, "rev-vdW-DF2 against r²SCAN+rVV10": {"on_each_member's_sign": {"agree": 3, "disagree": 0}, "on_each_pair's_order": {"agree": 2, "disagree": 0, "too_close_to_tell": 1}, "mean_difference": -0.00333, "mean_absolute_difference_as_percent_of_the_mean_size": 2.1, "mean_absolute_difference_in_changes_between_members_as_percent_of_their_mean_size": 14.3}, "ωB97M-V against r²SCAN+rVV10": {"on_each_member's_sign": {"agree": 2, "disagree": 0}, "on_each_pair's_order": {"agree": 1, "disagree": 0}, "mean_difference": 0.095, "mean_absolute_difference_as_percent_of_the_mean_size": 55.9, "mean_absolute_difference_in_changes_between_members_as_percent_of_their_mean_size": 16.7}, "RPBE against r²SCAN+rVV10": {"on_each_member's_sign": {"agree": 3, "disagree": 0}, "on_each_pair's_order": {"agree": 2, "disagree": 0, "too_close_to_tell": 1}, "mean_difference": 0.01, "mean_absolute_difference_as_percent_of_the_mean_size": 6.4, "mean_absolute_difference_in_changes_between_members_as_percent_of_their_mean_size": 28.6}}}, {"quantity": "the saddle's energy from the gas, in eV", "methods_and_checks": ["Plane-wave PAW DFT on slabs in the DFT code, with no zero-point terms. A learned potential proposed the structures, r²SCAN+rVV10 converged them, and any other method is a single point on those. This sort of step missed our check against measurements. Against 3 measured activation energies of hydrides' and HCl's sticking on Si(001) and Ge(001), with zero-point terms added and the lowest of our mechanisms for each, r²SCAN+rVV10 was off by 0.33 eV on average (98% of their mean size), and too low in each. On the same structures the error was 0.26 eV (77%) in HSE06-D3(BJ), 0.21 eV (62%) in rev-vdW-DF2, 0.19 eV (57%) in RPBE. An apparent activation energy of sticking is only a rough measure of the saddle's energy from the gas. RPBE has no dispersion term, so can put a state that dispersion binds, as it does a large adsorbed molecule, far too high. The methods' agreement is therefore also counted without it."], "members": [{"member": "AlN, at two top atoms that face each other across a trough (bare Al and bare N)", "r²SCAN+rVV10": -1.81, "HSE06-D3(BJ)": -1.8, "rev-vdW-DF2": -1.68, "RPBE": -1.21, "ωB97M-V": -1.65}, {"member": "GaN, at two top atoms that face each other across a trough (bare Ga and bare N)", "r²SCAN+rVV10": -1.46, "HSE06-D3(BJ)": -1.43, "rev-vdW-DF2": -1.33, "RPBE": -0.84, "ωB97M-V": -1.33}, {"member": "InN, at two top atoms that face each other across a trough (bare In and bare N)", "r²SCAN+rVV10": -1.35, "HSE06-D3(BJ)": -1.31, "rev-vdW-DF2": -1.2, "RPBE": -0.75}], "agreement": {"margin": 0.03, "all methods but RPBE": {"on_each_member's_sign": {"agree": 3, "disagree": 0}, "on_each_pair's_order": {"agree": 3, "disagree": 0}}, "all methods": {"on_each_member's_sign": {"agree": 3, "disagree": 0}, "on_each_pair's_order": {"agree": 3, "disagree": 0}}, "HSE06-D3(BJ) against r²SCAN+rVV10": {"on_each_member's_sign": {"agree": 3, "disagree": 0}, "on_each_pair's_order": {"agree": 3, "disagree": 0}, "mean_difference": 0.0267, "mean_absolute_difference_as_percent_of_the_mean_size": 1.7, "mean_absolute_difference_in_changes_between_members_as_percent_of_their_mean_size": 6.5}, "rev-vdW-DF2 against r²SCAN+rVV10": {"on_each_member's_sign": {"agree": 3, "disagree": 0}, "on_each_pair's_order": {"agree": 3, "disagree": 0}, "mean_difference": 0.137, "mean_absolute_difference_as_percent_of_the_mean_size": 8.9, "mean_absolute_difference_in_changes_between_members_as_percent_of_their_mean_size": 4.3}, "ωB97M-V against r²SCAN+rVV10": {"on_each_member's_sign": {"agree": 2, "disagree": 0}, "on_each_pair's_order": {"agree": 1, "disagree": 0}, "mean_difference": 0.145, "mean_absolute_difference_as_percent_of_the_mean_size": 8.9, "mean_absolute_difference_in_changes_between_members_as_percent_of_their_mean_size": 8.6}, "RPBE against r²SCAN+rVV10": {"on_each_member's_sign": {"agree": 3, "disagree": 0}, "on_each_pair's_order": {"agree": 3, "disagree": 0}, "mean_difference": 0.607, "mean_absolute_difference_as_percent_of_the_mean_size": 39.4, "mean_absolute_difference_in_changes_between_members_as_percent_of_their_mean_size": 4.3}}}, {"quantity": "the adsorption energy, in eV", "methods_and_checks": ["Plane-wave PAW DFT on slabs in the DFT code, with no zero-point terms. A learned potential proposed the structures, r²SCAN+rVV10 converged them, and any other method is a single point on those. This sort of step missed our check against measurements. Against 3 measured activation energies of hydrides' and HCl's sticking on Si(001) and Ge(001), with zero-point terms added and the lowest of our mechanisms for each, r²SCAN+rVV10 was off by 0.33 eV on average (98% of their mean size), and too low in each. On the same structures the error was 0.26 eV (77%) in HSE06-D3(BJ), 0.21 eV (62%) in rev-vdW-DF2, 0.19 eV (57%) in RPBE. An apparent activation energy of sticking is only a rough measure of the saddle's energy from the gas. RPBE has no dispersion term, so can put a state that dispersion binds, as it does a large adsorbed molecule, far too high. The methods' agreement is therefore also counted without it."], "members": [{"member": "AlN, at two top atoms that face each other across a trough (bare Al and bare N)", "r²SCAN+rVV10": -1.95, "HSE06-D3(BJ)": -1.96, "rev-vdW-DF2": -1.82, "RPBE": -1.37, "ωB97M-V": -1.89}, {"member": "GaN, at two top atoms that face each other across a trough (bare Ga and bare N)", "r²SCAN+rVV10": -1.67, "HSE06-D3(BJ)": -1.64, "rev-vdW-DF2": -1.51, "RPBE": -1.04, "ωB97M-V": -1.62}, {"member": "InN, at two top atoms that face each other across a trough (bare In and bare N)", "r²SCAN+rVV10": -1.47, "HSE06-D3(BJ)": -1.46, "rev-vdW-DF2": -1.33, "RPBE": -0.9}], "agreement": {"margin": 0.03, "all methods but RPBE": {"on_each_member's_sign": {"agree": 3, "disagree": 0}, "on_each_pair's_order": {"agree": 3, "disagree": 0}}, "all methods": {"on_each_member's_sign": {"agree": 3, "disagree": 0}, "on_each_pair's_order": {"agree": 3, "disagree": 0}}, "HSE06-D3(BJ) against r²SCAN+rVV10": {"on_each_member's_sign": {"agree": 3, "disagree": 0}, "on_each_pair's_order": {"agree": 3, "disagree": 0}, "mean_difference": 0.01, "mean_absolute_difference_as_percent_of_the_mean_size": 1.0, "mean_absolute_difference_in_changes_between_members_as_percent_of_their_mean_size": 8.3}, "rev-vdW-DF2 against r²SCAN+rVV10": {"on_each_member's_sign": {"agree": 3, "disagree": 0}, "on_each_pair's_order": {"agree": 3, "disagree": 0}, "mean_difference": 0.143, "mean_absolute_difference_as_percent_of_the_mean_size": 8.4, "mean_absolute_difference_in_changes_between_members_as_percent_of_their_mean_size": 6.3}, "ωB97M-V against r²SCAN+rVV10": {"on_each_member's_sign": {"agree": 2, "disagree": 0}, "on_each_pair's_order": {"agree": 1, "disagree": 0}, "mean_difference": 0.055, "mean_absolute_difference_as_percent_of_the_mean_size": 3.0, "mean_absolute_difference_in_changes_between_members_as_percent_of_their_mean_size": 3.6}, "RPBE against r²SCAN+rVV10": {"on_each_member's_sign": {"agree": 3, "disagree": 0}, "on_each_pair's_order": {"agree": 3, "disagree": 0}, "mean_difference": 0.593, "mean_absolute_difference_as_percent_of_the_mean_size": 35.0, "mean_absolute_difference_in_changes_between_members_as_percent_of_their_mean_size": 12.5}}}, {"quantity": "the reaction energy, in eV", "methods_and_checks": ["Plane-wave PAW DFT on slabs in the DFT code, with no zero-point terms. A learned potential proposed the structures, r²SCAN+rVV10 converged them, and any other method is a single point on those. This sort of step missed our check against measurements. Against 3 measured activation energies of hydrides' and HCl's sticking on Si(001) and Ge(001), with zero-point terms added and the lowest of our mechanisms for each, r²SCAN+rVV10 was off by 0.33 eV on average (98% of their mean size), and too low in each. On the same structures the error was 0.26 eV (77%) in HSE06-D3(BJ), 0.21 eV (62%) in rev-vdW-DF2, 0.19 eV (57%) in RPBE. An apparent activation energy of sticking is only a rough measure of the saddle's energy from the gas. RPBE has no dispersion term, so can put a state that dispersion binds, as it does a large adsorbed molecule, far too high. The methods' agreement is therefore also counted without it."], "members": [{"member": "AlN, at two top atoms that face each other across a trough (bare Al and bare N)", "r²SCAN+rVV10": -2.08, "HSE06-D3(BJ)": -2.1, "rev-vdW-DF2": -1.93, "RPBE": -1.51, "ωB97M-V": -2.06}, {"member": "GaN, at two top atoms that face each other across a trough (bare Ga and bare N)", "r²SCAN+rVV10": -1.69, "HSE06-D3(BJ)": -1.71, "rev-vdW-DF2": -1.52, "RPBE": -1.09, "ωB97M-V": -1.71}, {"member": "InN, at two top atoms that face each other across a trough (bare In and bare N)", "r²SCAN+rVV10": -1.67, "HSE06-D3(BJ)": -1.69, "rev-vdW-DF2": -1.49, "RPBE": -1.11}], "agreement": {"margin": 0.03, "all methods but RPBE": {"on_each_member's_sign": {"agree": 3, "disagree": 0}, "on_each_pair's_order": {"agree": 2, "disagree": 0, "too_close_to_tell": 1}}, "all methods": {"on_each_member's_sign": {"agree": 3, "disagree": 0}, "on_each_pair's_order": {"agree": 2, "disagree": 0, "too_close_to_tell": 1}}, "HSE06-D3(BJ) against r²SCAN+rVV10": {"on_each_member's_sign": {"agree": 3, "disagree": 0}, "on_each_pair's_order": {"agree": 2, "disagree": 0, "too_close_to_tell": 1}, "mean_difference": -0.02, "mean_absolute_difference_as_percent_of_the_mean_size": 1.1, "mean_absolute_difference_in_changes_between_members_as_percent_of_their_mean_size": 0.0}, "rev-vdW-DF2 against r²SCAN+rVV10": {"on_each_member's_sign": {"agree": 3, "disagree": 0}, "on_each_pair's_order": {"agree": 2, "disagree": 0, "too_close_to_tell": 1}, "mean_difference": 0.167, "mean_absolute_difference_as_percent_of_the_mean_size": 9.2, "mean_absolute_difference_in_changes_between_members_as_percent_of_their_mean_size": 7.3}, "ωB97M-V against r²SCAN+rVV10": {"on_each_member's_sign": {"agree": 2, "disagree": 0}, "on_each_pair's_order": {"agree": 1, "disagree": 0}, "mean_difference": 0.0, "mean_absolute_difference_as_percent_of_the_mean_size": 1.1, "mean_absolute_difference_in_changes_between_members_as_percent_of_their_mean_size": 10.3}, "RPBE against r²SCAN+rVV10": {"on_each_member's_sign": {"agree": 3, "disagree": 0}, "on_each_pair's_order": {"agree": 2, "disagree": 0, "too_close_to_tell": 1}, "mean_difference": 0.577, "mean_absolute_difference_as_percent_of_the_mean_size": 31.8, "mean_absolute_difference_in_changes_between_members_as_percent_of_their_mean_size": 9.8}}}]}